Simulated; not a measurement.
{"formula": "C14H8Se2", "space_group": "P2_1/c", "property": "effective masses", "method": {"name": "r²SCAN+rVV10 without spin–orbit coupling or phonons, as the bare bands' conductivity masses, averaged over each edge's carriers at 300 K", "program": "The DFT code and BoltzTraP2 26.3.1"}, "notes": ["A carrier's mass is the harmonic mean over directions.", "The distance to the next band is the least at one k-point, among the states within 0.1 eV of the edge.", "The remaining notes are on the crystal's structure and ground state.", "In a crystal of molecules, the gap in r²SCAN+rVV10 was typically 35 to 45% narrower than by G₀W₀ in our tests."], "caution": "Some of these results are doubtful; see the notes after them.", "values": {"electron_mass_mₑ": 2.8, "electron_masses_by_direction_mₑ": {"at 2° from a": 1.2, "at 2° from the normal to the ab plane": 6.8, "along b": 12}, "electron_density_of_states_mass_mₑ": 4.6, "effective_density_of_conduction_states_at_300_K_per_cm3": 2.5e+20, "conduction_bottom_at": "Γ", "distance_to_the_next_conduction_band_eV": 0.0, "hole_mass_mₑ": 4.7, "hole_masses_by_direction_mₑ": {"along b": 2.0, "at 8° from the normal to the bc plane": 9.6, "at 8° from c": 24}, "hole_density_of_states_mass_mₑ": 5.4, "effective_density_of_valence_states_at_300_K_per_cm3": 3.1e+20, "valence_top_at": "Γ", "distance_to_the_next_valence_band_eV": 0.0}, "structure": {"cell": {"a": 11.854, "b": 5.98, "c": 8.134, "beta": 108.32}, "sites": [["C", "4e", 0.0267, 0.0902, 0.4751], ["C", "4e", 0.1533, 0.0872, 0.523], ["C", "4e", 0.2024, 0.6068, 0.1188], ["C", "4e", 0.2302, 0.2408, 0.483], ["C", "4e", 0.3239, 0.6474, 0.1734], ["C", "4e", 0.3513, 0.199, 0.5358], ["C", "4e", 0.398, 0.0058, 0.6305], ["H", "4e", 0.1944, 0.1097, 0.9095], ["H", "4e", 0.3595, 0.7031, 0.7468], ["H", "4e", 0.4102, 0.1834, 0.0022], ["H", "4e", 0.4927, 0.5271, 0.1696], ["Se", "4e", 0.0855, 0.7027, 0.6544]], "relaxed_in": "r²SCAN+rVV10", "starting_structure": "a measured one from the Crystallography Open Database"}, "ground_state": {"method": "r²SCAN+rVV10", "program": "dft", "energy_above_hull_meV_per_atom": 206, "magnetic_order": "none"}, "notes_on_the_results": {"notes": ["The remaining notes are on the crystal's structure and ground state.", "Its volume ends 6% smaller than in the measured structure from which it began. The calculation leaves out thermal and zero-point expansion."], "on_the_method": {"known_error": "We have no test on crystals of molecules or on bands as narrow as its holes', whose masses depend strongly on the functional, and whose real carriers often hop as small polarons."}}, "run_times": {"this_property": ["r²SCAN+rVV10 single point with band energies, 5 runs (48 atoms, 18 k-points): from 15 s (bands at 33 k-points) to 47 s (bands at 320 k-points) on 16 vCPUs (AMD EPYC), summing to 2.9 min.", "BoltzTraP2, band interpolation and Boltzmann transport (48 atoms, 4 bands, 484 irreducible k-points): 4 s on 4 vCPUs (AMD EPYC).", "Together these used 47 vCPU-minutes."]}}